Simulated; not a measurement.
{"formula": "TiNb3(PO4)6", "space_group": "P1", "property": "band gap and magnetic moments under pressure", "method": {"name": "r²SCAN+U (U = 1.4 eV on Ti), from cells of slightly less and more volume with the shape and atoms relaxed, at 0 K", "program": "dft", "known_error": "In our tests of r²SCAN on nine mostly stiff crystals without moments, the gap's dE/d ln V was on average 1.0 eV from the measured one and its dE/dP 7 meV per GPa, though a soft crystal's error per GPa can be many times that, and those tests say nothing of a magnet's slopes."}, "notes": ["The remaining notes are on the crystal's structure and ground state.", "r²SCAN+U can choose the wrong magnetic order, or give one to a crystal that really has none.", "A U can give moments to a compound with one d electron that really has none, as it does the metal SrVO₃, and VO₂, whose ions really pair.", "With a U, an order of the d orbitals can distort a crystal far more than it really does."], "caution": "Some of these results are doubtful; see the notes after them.", "values": {"gap_slope_with_pressure_meV_per_GPa": null, "gap_slope_with_log_volume_eV": null, "least_direct_gap_slope_with_log_volume_eV": null, "log_moment_slope_with_log_volume": null, "hydrostatic_bulk_modulus_GPa": 68.3}, "structure": {"cell": {"a": 8.689, "b": 8.691, "c": 8.935, "alpha": 90.18, "beta": 118.84, "gamma": 119.96}, "sites": [["Ti", "1a", 0, 0, 0], ["Nb", "1a", 0.0007, 0.4995, 0.5004], ["Nb", "1a", 0.5672, 0.2827, 0.8495], ["Nb", "1a", 0.5671, 0.7831, 0.3467], ["P", "1a", 0.0655, 0.3917, 0.1705], ["P", "1a", 0.0666, 0.1738, 0.6781], ["P", "1a", 0.501, 0.1083, 0.1744], ["P", "1a", 0.5065, 0.8905, 0.68], ["P", "1a", 0.7842, 0.6737, 0.1732], ["P", "1a", 0.7879, 0.6135, 0.6785], ["O", "1a", 0.0555, 0.156, 0.8387], ["O", "1a", 0.0557, 0.2159, 0.1465], ["O", "1a", 0.0695, 0.435, 0.3397], ["O", "1a", 0.0875, 0.3554, 0.6433], ["O", "1a", 0.2657, 0.1907, 0.7055], ["O", "1a", 0.273, 0.5623, 0.1993], ["O", "1a", 0.2881, 0.729, 0.6408], ["O", "1a", 0.3135, 0.0942, 0.153], ["O", "1a", 0.4929, 0.9282, 0.1988], ["O", "1a", 0.5048, 0.8598, 0.5091], ["O", "1a", 0.5156, 0.0722, 0.7059], ["O", "1a", 0.52, 0.1382, 0.0121], ["O", "1a", 0.6324, 0.4949, 0.0089], ["O", "1a", 0.633, 0.4408, 0.7042], ["O", "1a", 0.6384, 0.7088, 0.1977], ["O", "1a", 0.6502, 0.6402, 0.506], ["O", "1a", 0.6815, 0.8971, 0.8434], ["O", "1a", 0.7101, 0.2699, 0.3454], ["O", "1a", 0.869, 0.0072, 0.5054], ["O", "1a", 0.8765, 0.3808, 0.0071], ["O", "1a", 0.902, 0.6305, 0.3422], ["O", "1a", 0.9188, 0.5617, 0.6473], ["O", "1a", 0.9377, 0.7848, 0.8403], ["O", "1a", 0.9415, 0.8386, 0.1546]], "relaxed_in": "r²SCAN+U (U = 1.4 eV on Ti)", "starting_structure": "a calculated one from the Materials Project"}, "ground_state": {"method": "r²SCAN+U", "program": "dft", "energy_above_hull_meV_per_atom": 0, "band_gap_eV": 0.44, "magnetic_order": "ferromagnetic", "kind_of_order_is_decided_in_this_method": false}, "notes_on_the_results": {"notes": ["With 2% less and more volume (steps of 0.02 in ln V), and the shape and atoms relaxed, in the same magnetic order, the pressure changes by +1.20 and −1.53 GPa, which is a bulk modulus of 68.3 GPa. Each 1% of volume changes a by 0.10%, b by 0.07% and c by 0.63%, and the angles too.", "The r²SCAN+U gap changes by −10 meV when squeezed and by +34 meV when stretched. Those make no single slope. The squeezed side alone gives a dE/d ln V of 0.48 eV and the stretched side 1.68, and neither counts as a result.", "The least direct gap changes by −12 meV when squeezed and by +36 meV when stretched. Those make no single slope. The squeezed side alone gives a dE/d ln V of 0.59 eV and the stretched side 1.80, and neither counts as a result.", "The moments are too weak for a slope, at 0.033 μB per atom. From the squeezed cell to the stretched one, the integral of the spin density's size is 0.033, 0.033 and 0.033 μB per atom.", "The remaining notes are on the crystal's structure and ground state.", "The crystal's structure is within 0.1 Å of space group R3.", "The crystal's relaxation began in space group R3 with 34 atoms in the primitive cell, and didn't keep that symmetry.", "The magnetic order is undecided, since the lowest states are too close to rank with confidence. The spins lie 8.7 Å or more apart and hardly couple, so they would be paramagnetic at all but the lowest temperatures."]}, "run_times": {"this_property": ["r²SCAN+U relaxation in a fixed cell, 11 runs (34 atoms, 108 k-points, spin-polarised): from 2.5 min (1 step) to 18 min (16 steps) on 16 vCPUs (AMD EPYC), summing to 1.9 h.", "r²SCAN+U single point with band energies, 3 runs (34 atoms, 108 k-points, spin-polarised): from 2.4 min (bands at 50 k-points) to 3.0 min (bands at 49 k-points) on 16 vCPUs (AMD EPYC), summing to 8.1 min.", "Together these used 32 vCPU-hours."]}}